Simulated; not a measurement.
{"formula": "InTa3O9", "space_group": "P2_1/m", "property": "electronic permittivity and Born charges", "method": {"name": "HSE06 perturbation theory, with the ions held, on the structure from r²SCAN", "program": "dft", "known_error": "In our tests of HSE06 on 19 crystals without moments, the electronic permittivity was typically 2% from the measured one, and at worst 35% too low."}, "notes": ["Those differ slightly, which adds to the error of any difference between the runs, and can by itself fail a check.", "The indices and the reflectance, at normal incidence, hold well below the gap and above the vibrations, and the polarisability is by Clausius and Mossotti's relation. A single permittivity is a mean over directions, and the single index and the reflectance follow from the mean electronic permittivity. The principal indices are listed lowest first, and the birefringence is their spread.", "Tensors have x along a and y in the plane of a and b, and a Born tensor is that of the atom at its site's listed position, with a row for each direction of the field. An element's sites are numbered in the structure's order.", "The values leave out spin–orbit coupling.", "The remaining notes are on the crystal's structure and ground state.", "In a wide-gap oxide of Ti, V, Nb, Ta, Mo or W, the gap in r²SCAN is typically 0 to 15% below the measured edge of absorption, by our tests."], "caution": "Some of these results are doubtful; see the notes after them.", "values": {"electronic_permittivity": 4.72, "refractive_index": 2.17, "principal_refractive_indices": [2.139, 2.174, 2.206], "birefringence": 0.067, "reflectance_below_the_gap": 0.137, "electronic_polarisability_Å3_per_formula_unit": 20.7, "electronic_permittivity_tensor": [[4.69, 0, 0.06], [0, 4.87, 0], [0.06, 0, 4.61]], "born_charges_e": [{"site": "In", "mean": 3.93, "tensor": [[4.45, 0, 0.43], [0, 3.88, 0], [0.19, 0, 3.46]]}, {"site": "Ta1", "mean": 8.1, "tensor": [[7.29, -1.46, -0.87], [1.54, 8.95, -0.36], [1.55, -0.09, 8.04]]}, {"site": "Ta2", "mean": 6.55, "tensor": [[6.37, 0.2, 0.42], [-0.84, 6.71, -0.41], [-0.53, -0.09, 6.57]]}, {"site": "O1", "mean": -3.21, "tensor": [[-1.46, 0, 0.24], [0, -6.76, 0], [-0.09, 0, -1.41]]}, {"site": "O2", "mean": -2.76, "tensor": [[-1.83, 0, -0.44], [0, -4.75, 0], [-0.52, 0, -1.69]]}, {"site": "O3", "mean": -2.68, "tensor": [[-1.93, 0, 0.17], [0, -4.75, 0], [0.45, 0, -1.37]]}, {"site": "O4", "mean": -2.85, "tensor": [[-3.49, 0.25, 1.69], [0.5, -1.7, 0.26], [1.5, 0.29, -3.35]]}, {"site": "O5", "mean": -2.65, "tensor": [[-2.75, 0.27, 0.34], [0.37, -2.05, -0.27], [0.64, -0.18, -3.14]]}, {"site": "O6", "mean": -2.75, "tensor": [[-3.39, -0.13, -2.22], [0, -1.26, 0.1], [-2.41, 0.07, -3.6]]}]}, "structure": {"cell": {"a": 5.126, "b": 7.393, "c": 8.279, "beta": 91.99}, "sites": [["In", "2e", 0.0268, 0.25, 0.4411], ["Ta", "2a", 0, 0, 0], ["Ta", "4f", 0.474, 0.0078, 0.6964], ["O", "2e", 0.1083, 0.25, 0.9766], ["O", "2e", 0.3244, 0.25, 0.6502], ["O", "2e", 0.3955, 0.25, 0.3177], ["O", "4f", 0.15, 0.5691, 0.7854], ["O", "4f", 0.2552, 0.5527, 0.4718], ["O", "4f", 0.3287, 0.5601, 0.1204]], "relaxed_in": "r²SCAN", "starting_structure": "a calculated one from the Materials Project"}, "ground_state": {"method": "r²SCAN", "program": "dft", "energy_above_hull_meV_per_atom": 55, "magnetic_order": "none"}, "notes_on_the_results": {"notes": ["The field's k-mesh was a little too coarse. So HSE06's response is corrected by two thirds of the change that r²SCAN shows from that mesh to a converged one, since HSE06's electronic permittivity changed by about that share in our tests. Uncorrected, the mean electronic permittivity is 4.68.", "The structure's stability wasn't tested in HSE06. In r²SCAN a vibration at Γ is imaginary, at 32i cm⁻¹.", "The remaining notes are on the crystal's structure and ground state.", "Learned potentials relaxed some other structures of this formula and put them higher, and DFT didn't calculate them, so one may still be lower."]}, "run_times": {"this_property": ["HSE06 single point (26 atoms, 12 k-points): 26 s on 16 vCPUs (AMD EPYC).", "HSE06 DFPT permittivity and Born charges with their ground state (26 atoms, 12 k-points): 23 min on 16 vCPUs (Intel Xeon).", "r²SCAN DFPT permittivity and Born charges with their ground state (26 atoms, 12 k-points): 82 s on 16 vCPUs (AMD EPYC).", "r²SCAN DFPT permittivity and Born charges with their ground state (26 atoms, 36 k-points, further k-points of its own for the field's response): 28 s on 16 vCPUs (AMD EPYC).", "Together these used 6.8 vCPU-hours."]}}